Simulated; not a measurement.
{"formula": "Y6SnAs2S3", "space_group": "C2/m", "property": "Mössbauer parameters", "of": {"nucleus": "119Sn"}, "method": {"name": "r²SCAN", "program": "dft", "known_error": "In our tests its isomer shifts missed 27 measured ones by 0.12 mm/s on average, and its splittings were typically a quarter off, and too large for tin(II)."}, "notes": ["The parameters are for atoms at rest. Velocities are for the γ ray of 23.87 keV. The splitting has the sign of eQVzz, for the excited level's tabulated quadrupole moment Q of −132 mb (Stone, IAEA, INDC(NDS)-0833, 2021).", "The isomer shift is against CaSnO₃ or SnO₂, from the density at the nucleus by a straight line that is fitted to the measured shifts of 27 sites. How well it ranks similar crystals hasn't been tested.", "Spin–orbit coupling is left out, which can move the gradients at and beside Sn. In our tests it moved some heavy elements' by next to nothing, and Bi's in Bi₂Se₃ by over half."], "values": {"sites": {"Sn": {"isomer_shift_mm_per_s": 1.93, "quadrupole_splitting_mm_per_s": -0.27, "Vzz_1e21_V_per_m2": 3.19, "asymmetry": 0.44, "Vzz_axis": "along b"}}}, "structure": {"cell": {"a": 17.739, "b": 4.071, "c": 8.148, "beta": 102.83}, "sites": [["Y", "4i", 0.168, 0, 0.5826], ["Y", "4i", 0.1706, 0, 0.0873], ["Y", "4i", 0.5002, 0, 0.2625], ["Sn", "2a", 0, 0, 0], ["As", "4i", 0.3325, 0, 0.6648], ["S", "2c", 0, 0, 0.5], ["S", "4i", 0.3327, 0, 0.1682]], "relaxed_in": "r²SCAN", "starting_structure": "a calculated one from the Alexandria database"}, "ground_state": {"method": "r²SCAN", "program": "dft", "energy_above_hull_meV_per_atom": 44, "magnetic_order": "none"}, "notes_on_the_results": {"notes": ["At Sn, a coarser mesh of k-points changes the quadrupole splitting by 0.03 mm/s.", "By Löwdin's projections, Sn's valence shell holds 1.34 s and 3.34 p electrons, of which the p orbital along the axis of Vzz holds 1.06 electrons, and the two across it 1.14 each on average. These counts move charge from anions to cations, so they compare only between sites with like neighbours, and to about 0.03 electron. In our tests an imbalance of under 0.2 electron followed the gradient poorly. In a few test crystals an s electron was worth about +3.6 mm/s of shift, and a p electron −0.4."]}, "run_times": {"this_property": ["r²SCAN single point with electric field gradients, 2 runs (12 atoms): 12 s (288 k-points) and 30 s (756 k-points) on 16 vCPUs (AMD EPYC).", "r²SCAN single point (12 atoms, 288 k-points): 14 s on 16 vCPUs (AMD EPYC).", "Together these used 15 vCPU-minutes."]}}